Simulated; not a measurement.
{"formula": "Ca(H2PO4)2·H2O", "space_group": "P-1", "property": "lattice thermal conductivity", "of": {"temperature_K": 600}, "method": {"name": "the phonons' Boltzmann equation with three-phonon, four-phonon and isotope scattering, and wave-like tunnelling between branches, on forces from r²SCAN+rVV10", "program": "The DFT code, phono3py 4.13 and FourPhonon 1.3, with our own scripts for the force constants", "known_error": "In our tests near 300 K, some in PBEsol, crystals that were too anharmonic for this method or had imaginary modes came out at 0.3 to 4 times the measured value."}, "notes": ["An element's sites are numbered in the order in which the structure lists them.", "Wavevectors q are in the reciprocal axes of the conventional cell.", "The remaining notes are on the crystal's structure and ground state.", "The gap in r²SCAN+rVV10 is typically 20 to 30% too narrow, by our tests."], "caution": "Some of these results are doubtful; see the notes after them.", "values": {"conductivity_W_per_m_K": null}, "structure": {"cell": {"a": 5.582, "b": 6.139, "c": 11.851, "alpha": 93.12, "beta": 96.38, "gamma": 114.05}, "sites": [["Ca", "2i", 0.0388, 0.2746, 0.1035], ["H", "2i", 0.0462, 0.2147, 0.4922], ["H", "2i", 0.0494, 0.639, 0.3079], ["H", "2i", 0.1611, 0.618, 0.6948], ["H", "2i", 0.3105, 0.4338, 0.7927], ["H", "2i", 0.3416, 0.7928, 0.522], ["H", "2i", 0.4363, 0.0452, 0.1954], ["P", "2i", 0.2708, 0.1136, 0.3738], ["P", "2i", 0.4692, 0.2226, 0.902], ["O", "2i", 0.0698, 0.5015, 0.7458], ["O", "2i", 0.1504, 0.2763, 0.4288], ["O", "2i", 0.1735, 0.8716, 0.4216], ["O", "2i", 0.2143, 0.0984, 0.2456], ["O", "2i", 0.2384, 0.1593, 0.9671], ["O", "2i", 0.253, 0.6718, 0.0348], ["O", "2i", 0.4061, 0.9779, 0.8281], ["O", "2i", 0.4178, 0.7538, 0.594], ["O", "2i", 0.4787, 0.4153, 0.817]], "relaxed_in": "r²SCAN+rVV10", "starting_structure": "a measured one from the Crystallography Open Database"}, "ground_state": {"method": "r²SCAN+rVV10", "program": "dft", "energy_above_hull_meV_per_atom": 0, "magnetic_order": "none"}, "notes_on_the_results": {"notes": ["The conductivity isn't settled, since the calculation gives its phonons a mean width of 28.5% of their frequencies, counting none as over 100%, which is too wide for the method, whose limit is 8%. That width may be the method's error, since the crystal has stiff bonds, with phonons up to 3577 cm⁻¹, and where such bonds swing, as in a molecular ion, this method can overstate four-phonon scattering. Without four-phonon scattering, whose calculated rates are unsure once they are so high, the mean width would be 7.3%. The fitted force constants give no imaginary phonon.", "Much of the heat would pass by tunnelling between modes, which this method overestimates in a crystal of weakly bound layers, chains or molecules. The solution itself came to 1.52 W/(m K), as a mean over directions. That and the figures below may be far off, and count as no values. In our tests, crystals that were too anharmonic mostly came out at 0.4 to 0.9 times their measured conductivities, but CuI at 4 times. The force constants were fitted to the forces in 142 randomly displaced supercells, with Born charges found by perturbation theory with r²SCAN.", "By direction, the solution came to 1.68 W/(m K) along a, 1.36 along b and 1.60 along c, and its principal values are 1.21, 1.60 and 1.74. The lowest lies 24° from the normal to a and c. The lowest isn't settled, since much of it is tunnelling between modes, which this method overestimates across weakly bound layers or chains.", "The heat capacity is 2.97 MJ/(m³ K). In displacements as large as classical thermal motion's, the cubic forces are 22% of the harmonic ones. The strongest bonds set that figure, which says little of a loosely held atom. Over all the modes, most of which carry little heat, the phonons' widths are on average 28.5% of their frequencies, and would be 7.3% without four-phonon scattering. Four-phonon collisions make 54% of the scattering of those that carry the heat.", "Half of the heat is carried by phonons below 54 cm⁻¹, and nine tenths below 235, in a spectrum that reaches 3577 and whose widest gap runs from 1680 to 2809. Half is carried by free paths of over 1.7 nm, in modes that hold 0.64% of the heat capacity. Half is carried by phonons that are faster than 2.5 km/s, and half by those that live longer than 0.65 ps. These medians follow whichever modes still carry the heat, so more scattering can raise them.", "By frequency, in steps of 100 cm⁻¹ from zero, the shares of the heat are 70, 17, 6, 1, 1 and 1%, with 5% above 600. By branch, counted from the lowest at each wavevector, the first 6 carry 30, 20, 11, 3, 2 and 3%, and the other 102 together 31%.", "These are the 8 modes with the largest shares of the heat on this mesh of 147 wavevectors, each with its number of equivalent wavevectors, its frequency, speed and lifetime, and their joint share: branch 1 at q = (0, 1/7, 0), ×2, 24 cm⁻¹, 2.7 km/s, 5.9 ps, 4.6%; branch 1 at q = (1/7, −1/7, 0), ×2, 26 cm⁻¹, 3.0 km/s, 3.9 ps, 4.2%; branch 3 at q = (1/7, 0, 0), ×2, 54 cm⁻¹, 5.1 km/s, 1.4 ps, 4.0%; branch 1 at q = (0, 0, 1/3), ×2, 29 cm⁻¹, 2.9 km/s, 3.1 ps, 3.7%; branch 2 at q = (0, 1/7, 0), ×2, 26 cm⁻¹, 3.6 km/s, 2.4 ps, 3.4%; branch 2 at q = (1/7, 0, 0), ×2, 38 cm⁻¹, 4.1 km/s, 1.7 ps, 3.3%; branch 2 at q = (1/7, −1/7, 0), ×2, 36 cm⁻¹, 3.6 km/s, 1.6 ps, 2.3%; branch 3 at q = (1/7, −1/7, 0), ×2, 54 cm⁻¹, 5.1 km/s, 0.68 ps, 2.0%. The modes nearest Γ also stand for the longer waves that the mesh misses, so their shares, and those of the lowest frequencies, depend on the mesh. The four-phonon rates are sampled at random, so the lifetime and share of a mode that is scattered mostly that way can be far off.", "It would be 28% higher without four-phonon scattering, the same with one isotope of each element, and the same by relaxation times, which treat every collision as resisting the flow. Tunnelling between modes gives 84% of it, or 1.3 W/(m K), which is left out of the shares of the heat above. Our own correction for the longest sound waves, which phono3py's mesh samples poorly, gives 3% of the conductivity. In grains of 100 nm, whose walls scatter every phonon, it is 1.51 W/(m K), or 99% as much. That includes 1.3 W/(m K) of tunnelling, which was calculated again with the walls' scattering added to the modes' widths. Of the heat in those grains, tunnelling aside, half is carried below 57 cm⁻¹ and nine tenths below 241, and the lowest three branches carry 59%. Tunnelling isn't calculated again for the mean values without four-phonon scattering and with one isotope of each element, but is held at 1.3 W/(m K).", "By the fitted force constants, the lowest optical mode at Γ is 50 cm⁻¹, with 92% of its kinetic energy on O (50% on O2 and 36% on O8); and the lowest mode of the waves that double the cell, at q = (0, 1/2, 1/2), is 32 cm⁻¹, with 76% of its kinetic energy on O (37% on O2 and 27% on O8) and 18% on P (17% on P1). Under 40 cm⁻¹ the fit can be off by tens of cm⁻¹, and can hide a weak instability. A mode can be low because its atoms are heavy, so these shares needn't show which atom is held most loosely.", "At 600 K its phonons are strongly damped. Heat then also shifts their frequencies, which is left out, and can change the value by a third or more. The widths and the four-phonon share may be too high, and the conductivity too low, since the crystal has stiff bonds, with phonons up to 3577 cm⁻¹, and where such bonds swing, as in a molecular ion, this method can overstate four-phonon scattering. Hydrogen's zero-point motion is large, and its effect on the force constants is left out. In our test, r²SCAN gave LiH 1.5 times its measured conductivity, and NaH 3 times a pressed pellet's.", "A separate calculation of its harmonic spectrum, by frozen waves, found no imaginary mode at its own wavevectors."]}, "run_times": {"this_property": ["Drawing of randomly displaced supercells: 7 s on 4 vCPUs (AMD EPYC).", "r²SCAN+rVV10 single point, 146 runs: from 5 s (108 atoms, 2 k-points) to 29 s (144 atoms, 6 k-points) on 16 vCPUs, summing to 29 min.", "r²SCAN DFPT permittivity and Born charges with their ground state (36 atoms, 30 k-points, further k-points of its own for the field's response): 22 s on 16 vCPUs (Intel Xeon).", "phono3py and FourPhonon, phonon Boltzmann transport with three-phonon scattering and randomly sampled four-phonon processes, after a fit of force constants to given forces (36 atoms, 147 three-phonon q-points): 36 min on 32 vCPUs (AMD EPYC).", "Together these used 27 vCPU-hours."]}}